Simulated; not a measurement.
{"material": "amorphous SiO₂/largely crystalline HfO₂ with an oxide layer of 50% Ce and 50% Y", "family": "dipole layers between amorphous silica and largely crystalline hafnia", "design": {"dopant": "Y", "codopant": "Ce", "share": 50}, "added_cations_1e14_per_cm2": {"Ce": 3.63, "Y": 3.63}, "method": "Learned potentials made this structure. NEP89 quenched the two films, and PET-MAD relaxed them, and then, with every mass set to 25 u, melted the middle of the stack at 5000 K, held it at 3200 K for 4.5 ps, cooled it to 1400 K in 9 ps and then to 100 K, and relaxed it. r²SCAN at 500 eV (PAW, Γ point, dipole correction) then relaxed it for up to 12 steps, towards 0.12 eV/Å. Atoms tagged 0 stayed where the potentials put them, and those tagged 2 moved as one body. The undoped stacks' and crystalline oxides' values were calculated beforehand in the DFT code, with the same PAW files. A threshold shift is the vacuum step of a blank, which is the same stack with a layer of HfO₂, less this stack's.", "check_against_measurements": "This method missed its check: for six elements, differences between mean shifts were 0.32 V off, where 0.25 was allowed and predicting no change gives 0.44. That supports a large change's direction, and not its size. The other quantities are unchecked. No measured shift was compared for Ce. Measured with Y alone, in other stacks: −0.14 V for 0.1 nm of its oxide, and −0.22 V for 0.7 nm (Zheng et al., IEEE Transactions on Electron Devices, 2022).", "limits": "There is no silicon channel, gate metal or fixed charge, and the layer was put at the interface by hand. The potentials have no explicit long-range electrostatics. PET-MAD's energies favour large dipoles more than r²SCAN's do, so it probably exaggerates differences between layers. The slab's free faces can set its gap. The melt's height is fixed by an assumed volume for each oxide, which the added thickness mostly repeats.", "note": "This is one small glass. Its step scatters from glass to glass by 0.6 to 1.2 V, depending on the layer, so only the mean of many is a prediction. A state's shares are as the DFT code divides it among the atoms, and another division would give other shares.", "zero_of_the_shifts": "The blank only adds HfO₂ to HfO₂, which should shift nothing, yet its vacuum step lies 0.26 ± 0.05 V from that of the stack with no layer, for an unknown cause. So the zero of these shifts is unsure by about that much, and those from the blank were mostly more negative than the measured ones.", "threshold_shift_of_all_cells_V": {"mean": -0.413, "standard_error": 0.062, "cells": 125, "mean_from_the_stack_with_no_layer": -0.145}, "r2SCAN": {"vacuum_step_hafnia_less_silica_eV": -0.724, "slab_gap_eV": 0.99, "highest_filled_state_shares": {"O": 0.95, "Si": 0.0, "Hf": 0.05, "Y": 0.0, "Ce": 0.0}, "lowest_empty_state_shares": {"O": 0.04, "Si": 0.0, "Hf": 0.0, "Y": 0.0, "Ce": 0.96}, "threshold_shift_V": -0.242, "largest_force_left_eV_per_angstrom": 0.248, "dopants": {"Ce": {"effective_coordination_number": 5.06, "oxygen_bond_angstrom": 2.244, "share_of_its_oxygens_on_Si": 0.41, "share_of_its_oxygens_on_Hf": 0.68}, "Y": {"effective_coordination_number": 5.28, "oxygen_bond_angstrom": 2.264, "share_of_its_oxygens_on_Si": 0.56, "share_of_its_oxygens_on_Hf": 0.56}}, "Si_O_Si_bridges": 40, "oxygens_on_one_Si": 16, "O_O_bonds": 0}, "HSE06_on_that_structure": {"vacuum_step_hafnia_less_silica_eV": -0.769, "slab_gap_eV": 2.299}, "structure_from_the_learned_potentials": {"cell_angstrom": [10.5, 10.5, 29.0], "elements": "O Si Si Si O O O Si O O O O O O O Si O O Si Si O O Si O O Si O O Si O Si O Si O Si O O O Si O O O O O Si Si O O O Si O O O O Si O O Si O O O O O Si O Si O Si Si Si O O O O Hf O O O Hf Hf O Hf O Hf Hf O O Hf O O O O Hf O O O O Hf Hf O O O Hf O O Hf O O O O Hf O Hf Hf O O Hf Hf Hf O O O O O O O O O Hf O O Hf Hf Hf Hf O O O O Hf O O O O Y O Ce O O Ce O O O O Ce O O O O Y Ce O O O Y Y", "tags": "0001010110010101001110110111000101111000000100001001010101111010110001011212121111122222121211121222222211212221121212112122121111212212112221111111111111111111111111", "positions_angstrom": [[7.743, 0.365, 5.408], [9.655, 6.299, 8.026], [7.18, 1.645, 6.283], [8.797, 6.094, 10.998], [1.966, 5.513, 5.61], [2.797, 3.949, 9.532], [10.245, 7.582, 7.242], [2.167, 9.547, 10.207], [0.839, 2.87, 10.731], [6.762, 8.245, 5.213], [7.498, 1.3, 7.861], [9.974, 0.798, 10.382], [8.402, 5.485, 7.376], [7.621, 3.829, 13.519], [0.429, 5.288, 7.948], [10.169, 10.241, 11.67], [3.124, 0.401, 6.634], [3.268, 7.054, 7.372], [9.886, 8.243, 15.688], [7.158, 3.099, 14.923], [7.26, 6.729, 11.189], [9.973, 4.476, 5.656], [5.718, 6.202, 10.847], [4.767, 6.914, 12.05], [5.882, 6.712, 7.201], [0.855, 6.123, 12.469], [10.348, 0.843, 12.85], [3.348, 8.705, 10.877], [1.796, 0.036, 7.504], [5.55, 1.588, 6.083], [4.544, 6.226, 7.959], [0.794, 9.192, 11.066], [3.195, 3.532, 8.051], [9.276, 6.648, 9.543], [2.09, 3.943, 10.968], [7.305, 1.209, 12.019], [3.061, 3.607, 12.169], [1.057, 1.199, 8.399], [6.973, 10.341, 8.41], [4.412, 6.795, 5.074], [4.245, 4.676, 7.576], [9.366, 8.758, 5.222], [4.045, 2.17, 8.159], [5.748, 4.633, 11.037], [7.913, 9.271, 5.802], [8.308, 4.665, 5.979], [7.144, 5.593, 5.175], [2.264, 9.379, 8.55], [0.866, 5.164, 13.764], [2.872, 6.86, 5.794], [5.365, 10.351, 8.052], [4.92, 6.589, 9.491], [7.734, 9.245, 7.451], [1.307, 5.339, 11.127], [6.051, 6.814, 5.589], [2.243, 0.654, 10.546], [7.751, 3.126, 5.953], [7.356, 10.134, 11.564], [1.56, 0.598, 16.408], [8.714, 7.909, 19.551], [2.042, 7.221, 12.68], [1.903, 3.441, 7.039], [8.839, 4.466, 11.109], [0.908, 4.65, 6.516], [7.129, 4.095, 16.193], [3.458, 7.902, 12.292], [0.64, 10.018, 6.533], [0.274, 8.526, 6.042], [4.538, 0.976, 7.201], [0.923, 1.448, 9.977], [1.712, 7.989, 5.404], [8.793, 9.423, 11.84], [10.366, 3.406, 15.705], [2.102, 5.707, 22.105], [9.765, 2.049, 19.759], [10.075, 2.211, 21.898], [4.22, 7.64, 18.546], [2.103, 9.207, 22.108], [5.019, 2.012, 19.618], [5.046, 5.97, 19.758], [5.732, 2.726, 17.991], [9.965, 5.531, 19.702], [8.384, 7.76, 15.171], [3.568, 9.206, 23.505], [6.233, 0.463, 22.403], [7.348, 2.214, 22.106], [4.82, 5.712, 21.921], [6.233, 7.461, 22.404], [8.857, 0.116, 19.798], [4.863, 0.46, 23.878], [9.569, 8.926, 17.151], [7.679, 3.963, 23.922], [10.334, 9.135, 19.708], [5.905, 3.966, 20.22], [6.13, 5.593, 18.161], [7.345, 9.212, 22.108], [0.782, 5.339, 18.039], [3.568, 2.205, 23.505], [8.825, 2.211, 23.486], [10.118, 7.461, 23.853], [7.677, 0.464, 23.921], [10.074, 5.71, 21.898], [3.567, 5.706, 23.503], [4.82, 9.211, 21.922], [0.717, 7.277, 20.157], [1.101, 5.035, 15.744], [2.42, 7.455, 23.922], [0.859, 0.496, 20.216], [2.42, 3.956, 23.921], [4.864, 7.457, 23.878], [0.989, 0.456, 22.386], [5.642, 9.809, 15.333], [2.06, 3.79, 18.548], [0.988, 3.956, 22.383], [0.671, 2.135, 18.255], [2.42, 0.456, 23.926], [7.385, 3.879, 18.342], [8.825, 5.71, 23.486], [4.911, 9.089, 17.156], [3.056, 2.228, 19.396], [10.119, 3.958, 23.854], [6.2, 7.543, 20.342], [10.116, 0.461, 23.854], [4.864, 3.96, 23.879], [4.164, 0.213, 18.263], [4.821, 2.213, 21.922], [6.171, 0.507, 20.306], [1.482, 9.226, 18.544], [2.177, 0.584, 18.356], [3.321, 5.255, 19.072], [2.103, 2.205, 22.107], [2.157, 9.833, 14.917], [0.988, 7.457, 22.383], [8.824, 9.21, 23.486], [7.227, 9.317, 19.869], [7.347, 5.711, 22.106], [5.355, 5.655, 14.321], [0.278, 6.904, 15.998], [7.678, 7.461, 23.92], [6.233, 3.962, 22.404], [10.074, 9.211, 21.898], [5.606, 2.642, 14.538], [0.746, 3.946, 20.234], [3.04, 8.855, 16.355], [6.304, 7.674, 14.188], [7.101, 10.024, 9.963], [8.994, 2.696, 12.3], [0.252, 9.228, 14.721], [8.612, 2.202, 18.001], [9.889, 1.56, 16.282], [9.843, 6.674, 12.136], [3.192, 0.85, 14.142], [6.285, 9.383, 12.522], [2.845, 6.155, 16.205], [2.2, 7.221, 17.916], [6.732, 9.214, 18.012], [8.101, 1.772, 15.005], [8.712, 3.811, 19.996], [3.73, 8.865, 13.561], [5.004, 4.107, 12.913], [5.145, 0.498, 13.752], [5.771, 7.361, 16.274], [8.703, 5.518, 18.157], [2.523, 3.74, 16.628], [4.871, 5.18, 16.331], [7.776, 7.318, 17.373]]}, "structure_after_r2SCAN": {"cell_angstrom": [10.5, 10.5, 29.0], "elements": "O Si Si Si O O O Si O O O O O O O Si O O Si Si O O Si O O Si O O Si O Si O Si O Si O O O Si O O O O O Si Si O O O Si O O O O Si O O Si O O O O O Si O Si O Si Si Si O O O O Hf O O O Hf Hf O Hf O Hf Hf O O Hf O O O O Hf O O O O Hf Hf O O O Hf O O Hf O O O O Hf O Hf Hf O O Hf Hf Hf O O O O O O O O O Hf O O Hf Hf Hf Hf O O O O Hf O O O O Y O Ce O O Ce O O O O Ce O O O O Y Ce O O O Y Y", "tags": "0001010110010101001110110111000101111000000100001001010101111010110001011212121111122222121211121222222211212221121212112122121111212212112221111111111111111111111111", "positions_angstrom": [[7.743, 0.365, 5.408], [9.655, 6.299, 8.026], [7.18, 1.645, 6.283], [8.735, 5.972, 11.0], [1.966, 5.513, 5.61], [2.8, 3.941, 9.522], [10.245, 7.582, 7.242], [2.114, 9.427, 10.196], [0.9, 2.795, 10.77], [6.762, 8.245, 5.213], [7.498, 1.3, 7.861], [10.008, 0.751, 10.473], [8.402, 5.485, 7.376], [7.494, 3.326, 13.476], [0.429, 5.288, 7.948], [10.112, 10.064, 11.653], [3.124, 0.401, 6.634], [3.268, 7.054, 7.372], [9.593, 7.482, 15.639], [6.936, 2.466, 14.761], [7.18, 6.566, 11.244], [9.973, 4.476, 5.656], [5.675, 6.053, 10.733], [4.639, 6.605, 11.927], [5.882, 6.712, 7.201], [0.746, 5.931, 12.436], [10.352, 0.476, 12.966], [3.217, 8.513, 10.915], [1.796, 0.036, 7.504], [5.55, 1.588, 6.083], [4.544, 6.226, 7.959], [0.712, 9.042, 10.974], [3.195, 3.532, 8.051], [9.218, 6.561, 9.554], [2.152, 3.874, 10.974], [7.492, 1.192, 11.904], [3.165, 3.434, 12.107], [1.057, 1.199, 8.399], [6.973, 10.341, 8.41], [4.412, 6.795, 5.074], [4.245, 4.676, 7.576], [9.366, 8.758, 5.222], [4.045, 2.17, 8.159], [5.751, 4.486, 10.632], [7.913, 9.271, 5.802], [8.308, 4.665, 5.979], [7.144, 5.593, 5.175], [2.264, 9.379, 8.55], [0.639, 4.718, 13.486], [2.872, 6.86, 5.794], [5.365, 10.351, 8.052], [4.904, 6.663, 9.459], [7.734, 9.245, 7.451], [1.429, 5.317, 11.11], [6.051, 6.814, 5.589], [2.223, 0.522, 10.576], [7.751, 3.126, 5.953], [7.322, 10.115, 11.552], [1.23, -0.309, 16.231], [8.344, 6.91, 19.374], [1.879, 7.095, 12.814], [1.903, 3.441, 7.039], [8.834, 4.364, 11.203], [0.908, 4.65, 6.516], [6.879, 3.418, 16.044], [3.366, 7.58, 12.232], [0.64, 10.018, 6.533], [0.274, 8.526, 6.042], [4.538, 0.976, 7.201], [0.944, 1.374, 10.001], [1.712, 7.989, 5.404], [8.713, 9.286, 11.756], [9.91, 2.715, 14.85], [1.685, 4.733, 21.834], [9.363, 1.092, 19.481], [9.658, 1.238, 21.627], [3.866, 6.706, 18.293], [1.686, 8.233, 21.837], [4.661, 1.033, 19.344], [4.625, 5.013, 19.481], [5.519, 1.615, 17.728], [9.57, 4.62, 19.471], [8.094, 7.054, 15.118], [3.152, 8.232, 23.234], [5.816, -0.511, 22.132], [6.931, 1.24, 21.835], [4.404, 4.738, 21.65], [5.816, 6.487, 22.133], [8.484, -0.823, 19.496], [4.447, -0.514, 23.607], [9.354, 7.993, 17.189], [7.262, 2.989, 23.651], [9.963, 8.176, 19.33], [5.492, 3.019, 19.913], [5.687, 4.655, 17.858], [6.929, 8.239, 21.837], [0.352, 4.44, 17.714], [3.152, 1.232, 23.234], [8.408, 1.237, 23.215], [9.701, 6.488, 23.582], [7.26, -0.51, 23.65], [9.657, 4.736, 21.627], [3.15, 4.732, 23.232], [4.403, 8.238, 21.651], [0.346, 6.313, 19.847], [0.729, 4.218, 15.472], [2.003, 6.482, 23.651], [0.471, -0.448, 19.927], [2.004, 2.982, 23.65], [4.447, 6.484, 23.608], [0.572, -0.518, 22.115], [5.445, 9.164, 15.382], [1.614, 2.883, 18.277], [0.572, 2.982, 22.112], [0.289, 1.192, 17.999], [2.003, -0.518, 23.655], [6.98, 2.953, 18.135], [8.408, 4.736, 23.215], [4.559, 8.232, 16.992], [2.708, 1.374, 19.081], [9.702, 2.984, 23.583], [5.813, 6.551, 20.068], [9.699, -0.513, 23.583], [4.447, 2.986, 23.608], [3.791, -0.7, 18.1], [4.404, 1.239, 21.651], [5.793, -0.478, 20.049], [1.261, 8.271, 18.362], [1.799, -0.321, 18.181], [2.858, 4.358, 18.817], [1.686, 1.231, 21.836], [1.844, 8.975, 14.716], [0.571, 6.483, 22.112], [8.407, 8.237, 23.215], [6.888, 8.342, 19.669], [6.93, 4.738, 21.836], [5.39, 5.084, 13.873], [0.032, 6.155, 15.796], [7.262, 6.487, 23.649], [5.816, 2.988, 22.133], [9.657, 8.237, 21.627], [5.338, 2.217, 14.346], [0.331, 2.999, 19.944], [2.727, 7.938, 16.088], [6.086, 7.184, 13.991], [7.048, 9.991, 9.951], [9.223, 2.581, 12.457], [-0.155, 8.559, 14.683], [8.364, 1.385, 17.609], [9.68, 0.856, 15.908], [9.794, 6.587, 12.108], [2.842, 0.099, 14.099], [6.2, 9.391, 12.477], [2.547, 5.129, 15.911], [1.866, 6.28, 17.681], [6.381, 8.226, 17.823], [7.705, 1.051, 14.864], [8.291, 2.822, 19.757], [3.833, 8.316, 13.57], [5.296, 3.537, 12.44], [4.86, -0.003, 13.951], [5.432, 6.571, 15.983], [8.297, 4.598, 17.98], [1.781, 2.686, 16.311], [4.686, 4.487, 15.804], [7.374, 6.35, 17.187]]}, "run_times": ["melt and quench of 2 cells with the learned potential PET-MAD, 64 runs (166 atoms): 2,122 to 6,489 s each on 4 vCPUs (AMD EPYC, Intel Xeon).", "r²SCAN relaxation, 128 runs (166 atoms): 437 to 18,633 s each on 16 vCPUs (AMD EPYC, Intel Xeon).", "HSE06 single point, 4 runs (166 atoms): 492 to 839 s each on 16 vCPUs (AMD EPYC)."]}